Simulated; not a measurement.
{"material": "amorphous Al₇₅Te₂₅ oxide", "family": "optical oxide films and glasses", "design": {"base": "Al", "second": "Te", "second_percent": 25, "third": null, "third_percent": 0, "fourth": null, "fourth_percent": 0}, "nominal_atomic_percent": {"Al": 28.57, "O": 61.9, "Te": 9.52}, "method": "One cell of this glass, which learned potentials quenched from the melt and DFT then relaxed. One cell's values scatter about the glass's. Springs kept the hot anions from pairing. So fast a quench leaves more disorder than a real glass has, and the composition may really crystallise or unmix. VASP then calculated the cells in r²SCAN+rVV10 at one k-point, without spin. A cell counts as relaxed if no force is over 0.15 eV/Å. A learned potential proposes how the ions follow a strain or a field, and directions in which it slides are pinned. That can leave one cell's modulus a fifth too high. The moduli are Voigt's averages, an upper bound. Neighbours are counted within 1.32 times the cation's usual distance to its three nearest anions, and their means are over the cations. The mean bond length averages each kind of bond's median. The formation energy is from the elements' crystals and molecules, whose runs had their own cutoff and k-meshes, with no correction. The electrons' responses are plain r²SCAN's. The spectrum is of independent electrons on a finer mesh, with the empty bands raised by HSE06's shift. Tauc's line is fitted where α is 30,000 to 200,000 per cm, and no gap is given where it ends well below the cells' lowest transitions. The index is at 633 nm, from ε∞ in a finite field, with that spectrum's dispersion.", "check_against_measurements": {"summary": "Against measurements on dense films and bulk glasses of oxides and oxynitrides, this method's mean error, and its root-mean-square error in a change, were: density 1% low and 5% (45 cases); Young's modulus 18% low and 21% (29 cases); index 1% high and 3% (34 cases); dielectric constant κ 3% low and 37% (76 cases); Tauc gap 13% low and 23% (31 cases, and 1 with no value). Over amorphous materials of all sorts, they were 1% high and 2% for 50 bond lengths, and 1% high and 13% for 53 coordination numbers. No formation energy or thermal conductivity was compared.", "properties": {"density": {"bar": "met", "least_change_taken_as_resolved": "12%"}, "Young's modulus": {"bar": "missed, with an error in a change of 21% (23% among films), against a bar of 11% and 64% for predicting no change", "least_change_taken_as_resolved": "26%"}, "refractive index": {"bar": "missed, with an error in a change of 4.1% among films, against a bar of 3.5% and 19% for predicting no change", "least_change_taken_as_resolved": "7%"}, "dielectric constant κ": {"bar": "missed, with an error in a change of 37% (45% among films), against a bar of 15% and 90% for predicting no change", "least_change_taken_as_resolved": "57%"}, "Tauc gap": {"bar": "missed, with an error in a change of 23%, against a bar of 9% and 39% for predicting no change", "least_change_taken_as_resolved": "26%"}, "mean bond length": {"bar": "missed, with an error in a change of 2.7% among films, against a bar of 2% and 22% for predicting no change", "least_change_taken_as_resolved": "4%"}, "mean coordination number": {"bar": "missed, with an error in a change of 13% (15% among films), against a bar of 10% and 69% for predicting no change", "least_change_taken_as_resolved": "17%"}}}, "atoms_in_the_cell": {"Al": 28, "O": 60, "Te": 9}, "density_g_per_cm3": 4.049, "youngs_modulus_gpa": 122.252, "mean_coordination": 4.514, "mean_bond_length_angstrom": 1.856, "formation_energy_ev_per_atom": -2.619, "static_dielectric_constant": 12.207, "refractive_index": 1.866, "tauc_gap_ev": 4.176, "bulk_modulus_gpa": 93.935, "shear_modulus_gpa": 47.64, "electronic_dielectric_constant": 3.37, "hse06_gap_between_levels_at_gamma_ev": 4.472, "failures": [], "structure_from_the_learned_potential": {"cubic_cell_side_angstrom": 10.523, "positions_angstrom": {"Al": [[8.746, 0.291, 3.067], [7.624, 3.042, 3.878], [6.952, 4.421, 6.69], [6.248, 8.738, 2.661], [7.107, 2.044, 9.092], [5.902, 0.506, 4.47], [0.984, 0.137, 1.856], [7.197, 7.316, 0.084], [2.794, 1.341, 3.787], [2.253, 6.596, 10.007], [9.686, 5.566, 0.085], [7.967, 5.801, 2.606], [0.891, 10.078, 4.556], [4.782, 3.483, 4.673], [3.626, 5.518, 2.31], [8.272, 7.037, 7.717], [2.271, 2.528, 6.252], [9.35, 8.598, 5.679], [1.334, 9.399, 9.367], [6.749, 9.753, 7.372], [7.999, 3.091, 1.167], [3.937, 4.928, 7.408], [10.178, 2.479, 10.238], [4.242, 2.298, 8.725], [4.869, 7.399, 8.933], [5.474, 4.589, 10.25], [9.516, 5.41, 5.181], [3.585, 8.932, 3.686]], "O": [[0.948, 6.011, 5.129], [3.171, 2.796, 4.724], [1.962, 4.89, 2.813], [0.104, 6.664, 1.038], [9.547, 3.872, 0.599], [1.243, 5.059, 9.86], [3.564, 1.707, 7.209], [6.908, 5.971, 7.473], [1.177, 7.722, 9.262], [8.173, 8.011, 9.294], [0.816, 1.705, 0.771], [2.679, 6.65, 1.207], [5.549, 8.631, 7.961], [2.14, 0.491, 5.594], [2.428, 10.006, 8.163], [4.805, 4.873, 3.599], [3.802, 7.028, 3.404], [4.244, 4.432, 0.995], [0.605, 2.351, 5.878], [6.167, 0.28, 6.15], [5.216, 4.144, 6.253], [1.058, 1.048, 3.421], [6.793, 3.41, 10.399], [3.01, 8.51, 5.418], [3.275, 1.684, 2.065], [8.284, 1.922, 2.496], [0.575, 8.772, 5.851], [9.39, 5.747, 8.844], [9.554, 9.888, 4.426], [4.743, 3.985, 8.754], [7.528, 2.992, 7.617], [3.02, 2.069, 9.932], [9.625, 4.205, 6.555], [0.085, 3.063, 8.635], [10.329, 10.271, 9.262], [9.226, 6.843, 6.145], [1.868, 9.338, 3.177], [8.582, 1.693, 10.258], [5.54, 1.29, 9.146], [2.053, 9.912, 0.496], [7.048, 10.224, 3.305], [8.076, 8.757, 6.828], [7.741, 4.551, 5.029], [2.424, 3.968, 7.287], [3.879, 8.351, 10.055], [7.416, 4.166, 2.48], [5.365, 8.613, 4.325], [4.46, 9.198, 2.076], [7.704, 0.229, 8.535], [9.81, 10.18, 1.768], [8.627, 2.005, 4.947], [4.148, 0.214, 4.128], [3.528, 6.267, 8.657], [9.542, 5.822, 3.438], [8.171, 6.139, 0.885], [3.614, 6.124, 6.033], [5.995, 2.304, 4.189], [6.746, 8.71, 0.976], [6.729, 6.978, 3.083], [5.837, 6.353, 10.037]], "Te": [[9.412, 2.199, 6.647], [8.645, 10.005, 10.078], [1.877, 7.191, 6.294], [5.274, 6.618, 4.643], [4.03, 9.988, 0.405], [1.045, 6.57, 2.643], [2.444, 2.974, 0.933], [0.519, 4.866, 8.046], [3.59, 10.282, 6.702]]}}, "structure_relaxed_by_dft": {"cubic_cell_side_angstrom": 10.551, "positions_angstrom": {"Al": [[8.758, 0.276, 3.052], [7.654, 3.052, 3.882], [6.946, 4.434, 6.716], [6.263, 8.744, 2.663], [7.126, 2.071, 9.108], [5.921, 0.512, 4.469], [0.985, 0.13, 1.861], [7.228, 7.323, 0.076], [2.805, 1.327, 3.793], [2.259, 6.626, 10.045], [9.752, 5.573, 0.084], [8.007, 5.824, 2.595], [0.882, 10.107, 4.563], [4.796, 3.486, 4.683], [3.623, 5.528, 2.314], [8.29, 7.059, 7.735], [2.282, 2.545, 6.267], [9.378, 8.624, 5.697], [1.326, 9.435, 9.403], [6.761, 9.777, 7.378], [8.018, 3.093, 1.167], [3.943, 4.953, 7.425], [10.2, 2.485, 10.263], [4.249, 2.319, 8.741], [4.876, 7.417, 8.962], [5.483, 4.602, 10.282], [9.518, 5.42, 5.205], [3.599, 8.956, 3.699]], "O": [[0.982, 6.056, 5.153], [3.192, 2.781, 4.737], [1.943, 4.909, 2.822], [0.076, 6.679, 1.103], [9.571, 3.876, 0.604], [1.202, 5.105, 9.916], [3.549, 1.696, 7.24], [6.928, 5.99, 7.487], [1.172, 7.756, 9.329], [8.206, 8.032, 9.319], [0.826, 1.711, 0.764], [2.672, 6.667, 1.223], [5.565, 8.664, 8.007], [2.169, 0.474, 5.587], [2.416, 10.016, 8.175], [4.795, 4.874, 3.606], [3.806, 7.034, 3.424], [4.25, 4.451, 0.999], [0.621, 2.29, 5.923], [6.197, 0.274, 6.145], [5.215, 4.154, 6.264], [1.062, 1.05, 3.425], [6.802, 3.421, 10.436], [3.017, 8.542, 5.436], [3.267, 1.684, 2.06], [8.28, 1.909, 2.49], [0.578, 8.795, 5.85], [9.417, 5.748, 8.863], [9.566, 9.914, 4.431], [4.751, 4.008, 8.776], [7.548, 3.025, 7.641], [3.028, 2.105, 9.958], [9.722, 4.202, 6.546], [0.1, 3.093, 8.669], [10.343, 10.297, 9.288], [9.261, 6.863, 6.17], [1.884, 9.377, 3.182], [8.599, 1.703, 10.269], [5.556, 1.316, 9.157], [2.072, 9.952, 0.495], [7.055, 10.242, 3.303], [8.098, 8.778, 6.848], [7.765, 4.548, 5.069], [2.437, 3.987, 7.293], [3.883, 8.352, 10.101], [7.464, 4.181, 2.492], [5.375, 8.611, 4.321], [4.463, 9.204, 2.077], [7.721, 0.231, 8.544], [9.838, 10.206, 1.765], [8.697, 2.047, 4.936], [4.176, 0.212, 4.116], [3.526, 6.28, 8.695], [9.57, 5.839, 3.467], [8.208, 6.144, 0.869], [3.653, 6.18, 6.07], [6.023, 2.315, 4.203], [6.745, 8.71, 0.97], [6.757, 6.987, 3.084], [5.856, 6.363, 10.057]], "Te": [[9.449, 2.22, 6.643], [8.65, 10.041, 10.075], [1.892, 7.231, 6.315], [5.274, 6.628, 4.647], [4.046, 9.978, 0.412], [1.044, 6.589, 2.675], [2.437, 2.967, 0.936], [0.519, 4.889, 8.087], [3.575, 10.309, 6.729]]}}, "run_times": ["melt and quench on the learned potential PET-MAD-S 1.6 (with VASP's single points, to correct its pressure), 6 runs (97 to 100 atoms): 5,083 to 8,747 s each on 4 vCPUs (AMD EPYC, Intel Xeon).", "r²SCAN+rVV10 relaxation in VASP, 6 runs (97 to 100 atoms): 267 to 523 s each on 16 vCPUs (AMD EPYC, Intel Xeon).", "r²SCAN response to a field in VASP, 4 runs (97 to 100 atoms): 989 to 1,216 s each on 16 vCPUs (AMD EPYC).", "r²SCAN+rVV10 force constants in VASP, 4 runs (97 to 100 atoms): 401 to 551 s each on 16 vCPUs (AMD EPYC).", "r²SCAN+rVV10 elastic constants in VASP, 6 runs (97 to 100 atoms): 519 to 956 s each on 16 vCPUs (AMD EPYC, Intel Xeon).", "HSE06 levels in VASP, 4 runs (97 to 100 atoms): 88 to 130 s each on 16 vCPUs (AMD EPYC, Intel Xeon).", "r²SCAN optical spectrum in VASP, 4 runs (97 to 100 atoms): 326 to 547 s each on 16 vCPUs (AMD EPYC, Intel Xeon)."]}